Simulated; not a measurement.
{"formula": "PdSi", "space_group": "Pnma", "property": "core-level shift in X-ray photoemission", "of": {"line": "Pd 3d", "reference": "palladium, in space group 225"}, "method": {"name": "r²SCAN without spin–orbit coupling, with a core electron lifted to the Fermi level on one atom in a supercell of 32 atoms, and the valence electrons relaxed (ΔSCF). Our own script subtracts the reference crystal's result", "program": "VASP 6.6.1", "known_error": "In our tests on 43 lines of metals it missed the measured shifts by 0.3 eV on average, and Pd's and Pt's in intermetallics were about 0.6 too high."}, "notes": ["A positive shift is a higher binding energy than the reference's. The initial-state part is from the level's depth in the ground state, and the screening part is positive where the hole is screened less well than in the reference. Satellites, vibrations and surfaces are left out.", "The level's depth is from the crystal's own cell, and the screening part from two runs of the supercell with the same settings, with the hole and without. There the hole's atom is a species of its own, and the others may have softer PAW files.", "The reference was calculated at its measured structure."], "values": {"binding_energy_from_the_fermi_level_eV": 337.61, "binding_energy_shift_eV": 2.53, "initial_state_part_eV": 1.9, "screening_part_eV": 0.63, "counted_from": "the Fermi level", "reference_counted_from": "the Fermi level"}, "structure": {"cell": {"a": 5.582, "b": 3.451, "c": 6.132}, "sites": [["Pd", "4c", 0.0029, 0.25, 0.1912], ["Si", "4c", 0.1761, 0.25, 0.5723]], "relaxed_in": "r²SCAN", "starting_structure": "a measured one from the Crystallography Open Database"}, "ground_state": {"method": "r²SCAN", "program": "our DFT code", "energy_above_hull_meV_per_atom": 2, "magnetic_order": "none"}, "run_times": {"this_property": ["VASP, r²SCAN ground state with its core levels, 2 runs: 15 s (1 atom, 24×24×24 k-mesh) and 86 s (8 atoms, 672 k-points) on 16 vCPUs (AMD EPYC).", "VASP, r²SCAN ΔSCF core-level binding energy from a ground state and a core-hole run, 2 runs (4×4×4 k-mesh): 4.9 min (27 atoms) and 7.1 min (32 atoms) on 16 vCPUs (AMD EPYC).", "Together these used 3.7 vCPU-hours.", "Its runs, timed or not, include those on its reference."]}}